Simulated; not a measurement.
{"step": "CHCHCH* → C2H2* + CH*", "face": "CoSi₂(111)", "about": "Part of a network of reactions for the thermal atomic layer deposition of CoSi2 on itself. The slab was cut from the crystal at rev-vdW-DF2's lattice (a = 5.349 Å), and is 10.7 Å thick, with its lowest 50% of atoms held and Si outermost. In rev-vdW-DF2 it had the lowest surface energy of 18 endings of 9 low-index faces that aren't polar, each in its smallest cell, at chemical potentials midway between those of the film's equilibria with its two neighbouring solids. In rev-vdW-DF2's tests of this slab with Cl, CO and an adatom, a finer k-mesh than the energies' moved an energy of adsorption by up to 0.02 eV (1.6%), a wider cell (where the site was the same) by 0.01 eV (1.2%), and more held layers by 0.09 eV (7.5%), where the percentages are of those energies' mean size.", "method": "Plane-wave PAW DFT in our DFT code. rev-vdW-DF2 made the structures and vibrations, from starts that learned potentials proposed, and r²SCAN+rVV10, optB88-vdW and RPBE are single points on those structures. optB88-vdW is close kin to rev-vdW-DF2, so their agreement shows little, and RPBE has no dispersion, so it binds large fragments too weakly. A star marks what is adsorbed. Each fragment is alone in its cell on a clean face, where a film that grows is crowded and rough. Energies are electronic, with no zero-point energy unless they say so. The slab is Co36Si72, with its lowest 54 atoms held, in a cell of 1.12 nm² by 27.5 Å, with a dipole correction. Its k-mesh is 2×2 shifted for structures and 3×3 shifted for energies, which are extrapolated from a Gaussian smearing of 0.2 eV. Each energy had a search for lower electronic states. rev-vdW-DF2's also tested for a magnet, and the other methods have spin only where it found one. Wavenumbers are with the slab held still, so by the reduced mass the stretch of a bond to one of its atoms is too low, by up to about half where that atom is much the lighter. Reactants and products are each at their lowest found, and apart, from runs that aren't among those timed here. Atoms count as bonded within 1.22 times the sum of their covalent radii plus 0.1 Å, and hollows of different stacking aren't told apart.", "search": "The learned potential PET-MAD began 18 scans and 40 guesses with the bonds half made, and refined the lowest, which it also tried at 24 other places. Another learned potential climbed from 32 copies of the lowest tops. DFT tried 2 of the lowest paths, and a lower one may exist. Moves between sites and conformers are taken to be faster than the step. One calculator jumped between all these structures, which is the likely cause of any warning on its trajectory's energy.", "known_errors": ["Against 15 barriers of small molecules on Ru, Rh, Ir and NiAl, derived from measurements (three are those of functionals that match molecular beams, one of them RPBE), the mean absolute error was 0.41 eV (46% of the mean size) in rev-vdW-DF2, 0.50 (55%) in r²SCAN+rVV10, 0.35 (39%) in optB88-vdW and 0.16 (18%) in RPBE. On average rev-vdW-DF2 put the 7 from the gas 0.56 eV (77%) too low, the 5 splittings on the surface 0.29 eV (31%) too low and the 3 recombinations 0.28 eV (22%) too high. In rev-vdW-DF2, 29 differences between them of over 0.2 eV (0.87 on average) were 58% off, and 86% had the right sign. So rev-vdW-DF2 missed our pass mark (0.2 eV and 25%, with differences under 50% off and 85% right in sign). RPBE met it. Trends between faces are barely tested. No measured case had a halogen, a precursor or a large ligand, or was on Mo or a silicide.", "A random 162 steps were searched again on PET-MAD alone, about three times as hard and from another seed. In rev-vdW-DF2 its top was over 0.1 eV lower (about 14% of a typical barrier) in 24, and that much higher in 11. Only 10 of the lower ones were converged saddles that lead to the products, and those were at most 0.5 eV lower.", "As a test of the program alone, VASP made r²SCAN+rVV10 single points on the same structures for 1099 steps of smaller fragments without spin. Its barriers differed from our DFT code's by a mean 0.004 eV (0.6% of their mean size), and by at most 0.03."], "outcome": "The top is a saddle that was converged on DFT's forces, with a negative curvature along its mode. DFT relaxations from its two sides gave the structures before and after it. Those could stop at 0.05 eV/Å, so either may be a shelf and no true minimum.", "top_above_the_reactants_eV": {"rev-vdW-DF2": 1.32, "r²SCAN+rVV10": 1.36, "optB88-vdW": 1.34, "RPBE": 1.35, "range": "0.04 eV, 3% of their mean size (0.04 eV without RPBE)"}, "reaction_energy_eV": {"rev-vdW-DF2": 0.71, "r²SCAN+rVV10": 0.56, "optB88-vdW": 0.77, "RPBE": 0.85, "range": "0.29 eV, 40% of their mean size (0.21 eV without RPBE)", "signs": "agree"}, "rates": {"about": "By transition-state theory, at kT/h over the highest in free energy of the top and the two sides, with no tunnelling, diffusion or count of equivalent paths. Where two fragments meet, a constant is per site, and is to be multiplied by both coverages. The adsorbate's atoms vibrate harmonically on a rigid slab, with imaginary modes and those under 50 cm⁻¹ raised to that, which understates the entropy of what is loosely bound.", "°C": [200, 300, 400], "forward": {"rev-vdW-DF2_zero_point_change_to_the_top_eV": -0.07, "rev-vdW-DF2_prefactor_over_the_top_at_300_°C_per_s": "3.3e+12", "log10_rate_constant_per_s": {"rev-vdW-DF2": [-0.7, 1.6, 3.3], "r²SCAN+rVV10": [-1.2, 1.2, 3.0], "optB88-vdW": [-1.0, 1.4, 3.1], "RPBE": [-1.1, 1.3, 3.0], "range": [0.5, 0.4, 0.3], "range_without_RPBE": [0.5, 0.4, 0.3]}}, "backward": {"rev-vdW-DF2_zero_point_change_to_the_top_eV": -0.04, "rev-vdW-DF2_prefactor_over_the_top_at_300_°C_per_s": "8.6e+12", "log10_rate_constant_per_s": {"rev-vdW-DF2": [6.9, 8.0, 8.7], "r²SCAN+rVV10": [4.9, 6.3, 7.3], "optB88-vdW": [7.3, 8.3, 9.0], "RPBE": [8.1, 9.0, 9.6], "range": [3.2, 2.7, 2.3], "range_without_RPBE": [2.4, 2.0, 1.7]}}}, "in_rev-vdW-DF2": {"apart": {"CHCHCH*": "C to 1 Co and 1 Si (×2)", "CH*": "C to 2 Co and 2 Si", "C2H2*": "C to 1 Co and 1 Si (×2)"}, "along_the_path": {"before": {"eV_against_the_top_on_the_structures_mesh": -1.19, "parting_C1–C3_Å": 1.43, "bonded": "C to 1 Co and 1 Si (×2)"}, "top": {"eV_against_the_top_on_the_structures_mesh": 0.0, "parting_C1–C3_Å": 2.37, "bonded": "C to 1 Co and 2 Si; C to 1 Co and 1 Si (×2)"}, "after": {"eV_against_the_top_on_the_structures_mesh": -0.33, "parting_C1–C3_Å": 3.25, "bonded": "C to 1 Co and 1 Si (×3)"}}, "at_the_top": {"bonds_to_the_slab_Å": {"C1–Si(s)": [1.9, 2.21], "C1–Co(s)": [1.91], "C3–Si(s)": [1.92], "C3–Co(s)": [2.13], "C5–Si(s)": [1.85], "C5–Co(s)": [2.07]}, "own_bonds_Å": {"C1–H2": 1.09, "C3–H4": 1.1, "C3–C5": 1.41, "C5–H6": 1.1}, "bader_charge_e": -2.36, "bader_charges_e": {"C1": -1.07, "H2": 0.07, "C3": -0.68, "H4": 0.06, "C5": -0.78, "H6": 0.05}, "work_function_eV": {"clean": 5.15, "with_it": 4.65}, "d_band_centre_of_the_bonded_atoms_when_clean_eV": -1.26, "largest_move_of_a_slab_atom_Å": 0.33, "wavenumbers_cm-1": "223i 232 362 391 427 481 581 609 738 756 864 899 1071 1206 1242 2943 2984 3042", "structure_Å": "C1 0.00 0.00 1.07; H2 0.45 -0.06 2.07; C3 -0.65 2.25 1.38; H4 -0.12 2.72 2.23; C5 -2.03 2.51 1.32; H6 -2.43 3.22 2.06; Co(s) 0.73 -0.25 -0.67; Si(s) -1.28 -1.16 0.28; Si(s) 0.67 1.85 0.05; Co(s) -1.21 3.07 -0.50; Si(s) -3.23 1.85 0.07"}}, "run_times": ["a search for a fragment's poses with the learned potential PET-MAD (114 atoms): 602 s on 16 vCPUs (AMD EPYC).", "a search for a step's saddles with the learned potential PET-MAD (114 atoms): 792 s on 16 vCPUs (AMD EPYC).", "rev-vdW-DF2 search for a saddle and its ends in our DFT code, with the learned potential PET-MAD choosing the steps (114 atoms): 929 s on 16 vCPUs (AMD EPYC).", "rev-vdW-DF2 relaxation of a slab in our DFT code (108 atoms): 32 s on 16 vCPUs (AMD EPYC).", "rev-vdW-DF2 single point on a slab in our DFT code, with a search for lower electronic states, 3 runs (108 to 114 atoms): 19 to 587 s each on 16 vCPUs (AMD EPYC, Intel Xeon).", "r²SCAN+rVV10 single point on a slab in our DFT code, with a search for lower electronic states, 2 runs (108 to 114 atoms): 115 to 205 s each on 16 vCPUs (AMD EPYC).", "optB88-vdW single point on a slab in our DFT code, with a search for lower electronic states, 2 runs (108 to 114 atoms): 45 to 65 s each on 16 vCPUs (AMD EPYC).", "RPBE single point on a slab in our DFT code, with a search for lower electronic states, 2 runs (108 to 114 atoms): 34 to 69 s each on 16 vCPUs (AMD EPYC).", "searches for saddles and their ends with a learned potential, and not DFT (114 atoms): 23 s on one shared H100.", "rev-vdW-DF2 force constants of an adsorbate by finite differences in our DFT code (114 atoms): 687 s on 16 vCPUs (AMD EPYC)."]}